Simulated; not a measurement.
{"formula": "Tl3Tm3PaS8", "space_group": "R-3m", "property": "magnetic ground state among collinear orders", "method": {"name": "r²SCAN+rVV10", "program": "our DFT code", "known_error": "On compounds of Ce, Yb and the actinides in our tests, it told rightly whether a magnet has a net moment or is an antiferromagnet in 29 of 41, and gave moments to 30 of 43 that have no magnetic order. Its competing phases and elements may have used any of our builds. Put on one zero, their energies agreed within 0.13 meV per atom in nine of ten, but about one magnetic run in fifty ended in another state."}, "notes": ["The moments are spins alone, and a site's is that within a sphere whose radius is about 0.4 of its atom's shortest bond.", "The values with spin–orbit coupling rest on a further run, with no atom moved and the spins started along c. All the others leave it out. That run, and the one without it on the same k-points, are VASP's in r²SCAN, since our DFT code can't add it with our PAW files that hold 4f electrons in the core. VASP's hold them there too.", "Few compounds of Pa have been made, so a missing competing phase is likelier than usual.", "Tm is calculated as trivalent, with its 4f electrons held in the core, so their moment and levels are left out. Its PAW file is pslibrary's, regenerated with an added f projector that was set by agreement with VASP.", "Tm's empty 4f level may really lie below the conduction band, and narrow the gap.", "A partly filled 5f shell has several states in r²SCAN, and a calculation can end in one that is up to 0.1 eV per atom above the lowest, with another gap and another ranking of the magnetic orders.", "The moments on protactinium are the spins alone, without the orbital moment, which opposes the spin and is usually as large or larger. The real moments on protactinium, and their order, may be quite different, or they may vanish.", "r²SCAN puts the filled 5f levels of protactinium too high and the empty ones too low, so the real gap may be much wider than r²SCAN's.", "With spin–orbit coupling a gap in r²SCAN+rVV10 is usually too narrow, so it needn't be nearer the real one than the gap without.", "The ground state's values with spin–orbit coupling are our DFT code's without it, plus the changes that VASP finds in r²SCAN, since our DFT code can't add it with our PAW files that hold 4f electrons in the core.", "The nearest spins form triangles, whose three spins can't all be opposed. So a non-collinear order, which this search leaves out, may be lower."], "caution": "Some of these results are doubtful; see the notes after them.", "structure": {"cell": {"a": 7.892, "c": 22.426}, "sites": [["Tl", "9d", 0.5, 0, 0.5], ["Tm", "9e", 0.5, 0, 0], ["Pa", "3a", 0, 0, 0], ["S", "6c", 0, 0, 0.2685], ["S", "18h", 0.1683, 0.8317, 0.0656]], "relaxed_in": "r²SCAN+rVV10", "starting_structure": "a calculated one from the Alexandria database"}, "values": {"magnetic_order_without_4f_moments": "antiferromagnetic", "kind_of_order_is_decided_in_this_method": false, "net_moment_without_4f_moments_μB_per_formula_unit": 0.0, "site_moments_without_4f_moments_μB": {"Pa": [0.89, -0.89]}, "with_spin_orbit": {"sizes_of_spin_moments_without_4f_moments_μB": {"Pa": 0.85}}, "without_it_on_the_same_k_points": {"sizes_of_spin_moments_without_4f_moments_μB": {"Pa": 0.9}}, "list_of_orders": [{"order": "the ground state's order (spins opposed in 2/3 of the Pa–Pa pairs at 7.89 Å and 1/3 at 8.75 Å)", "energy_meV_per_magnetic_atom": -287}, {"order": "spins opposed in 2/3 of the Pa–Pa pairs at 7.89 Å and 2/3 at 8.75 Å", "energy_meV_per_magnetic_atom": -287}, {"order": "parallel spins", "energy_meV_per_magnetic_atom": 0}, {"order": "spins opposed in none of the Pa–Pa pairs at 7.89 Å and all at 8.75 Å", "energy_meV_per_magnetic_atom": 285}]}, "ground_state": {"method": "r²SCAN+rVV10", "program": "our DFT code", "energy_above_hull_meV_per_atom": 33}, "notes_on_the_results": {"notes": ["By their coarse meshes of k-points, the list's energies can be several meV off.", "The magnetic order is undecided, since the lowest states are too close to rank with confidence. One of them has a net moment of 1.0 μB per formula unit, and the values are for another. Spins are opposed in 2/3 of the Pa–Pa pairs at 7.89 Å and in 1/3 at 8.75 Å. The spins form alternating (101) layers, 6.5 Å apart. With its spins parallel, the net moment is 1.00 μB per formula unit, which counts the spin outside the spheres too.", "This is the lowest state found from five collinear starts. The list's distances and energies, per Pa, are from rougher runs with fewer k-points, on the structure relaxed from parallel spins. With the full k-points, and relaxed only where that promised a gain, this state lies 0.5 meV per Pa below parallel spins. Relaxing this order promised next to no gain, so its structure is the one to which the parallel start relaxed. The list leaves out the state without moments, which lies at +419. In the list, the state at +285 is a metal.", "The list's differences are far larger than the final runs', so its states probably have other fillings of the orbitals, and those differences aren't couplings of the spins.", "The ground state's band edges weren't searched for again with spin–orbit coupling, so its gap with that may be too wide."]}}